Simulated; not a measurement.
{"formula": "Bi2Ga4O9", "space_group": "Pbam", "property": "relaxed structure and ground state", "method": {"name": "r²SCAN0", "program": "dft", "in_general": "The crystal is relaxed with density functional theory in a plane-wave PAW code, using r²SCAN0, a hybrid of r²SCAN with a quarter of exact exchange, with spin. DFT starts from a learned potential's guess (PET-MAD or PET-OMat) where that lies near the starting structure, and from the starting structure too where the guess goes far. A few collinear magnetic orders are tried wherever a moment survives, and the relaxation keeps the starting symmetry unless such an order lowers it. All this is at 0 K, for perfectly ordered crystals, without zero-point energy, spin–orbit coupling, a Hubbard U or long-range dispersion forces. Here r²SCAN relaxes each crystal first and searches its magnetic orders. r²SCAN0 then relaxes it again on a coarser k-mesh, and its energy is corrected to the usual mesh by the change that r²SCAN shows between the two. In HSE06, where we tested it, that leaves an error of about 2 meV per atom in an insulator, and up to 20 in a metal. Where both functionals give a crystal no moments and a gap of over 0.15 eV, and r²SCAN shows that the coarser mesh displaces its structure, that is corrected in the same way.", "caveats": ["Spin–orbit coupling, which is left out, may narrow this gap. In our tests on 266 insulators with bismuth, pooled over methods from PBE and r²SCAN to hybrids and G₀W₀, it took 0.45 eV off the gap in the median, and up to 1.7."]}, "structure": {"cell": {"a": 7.935, "b": 8.241, "c": 5.861}, "sites": [["Bi", "4g", 0.1762, 0.3301, 0], ["Ga", "4e", 0, 0, 0.2583], ["Ga", "4h", 0.1496, 0.6631, 0.5], ["O", "2d", 0, 0.5, 0.5], ["O", "4g", 0.1459, 0.0702, 0], ["O", "4h", 0.132, 0.0927, 0.5], ["O", "8i", 0.1319, 0.7939, 0.2437]], "relaxed_in": "r²SCAN0", "starting_structure": "a measured one from the Crystallography Open Database", "before_relaxation": {"space_group": "Pbam", "cell": {"a": 7.93, "b": 8.305, "c": 5.898}, "sites": [["Bi", "4g", 0.1744, 0.3284, 0], ["Ga", "4e", 0, 0, 0.2588], ["Ga", "4h", 0.1482, 0.6622, 0.5], ["O", "2d", 0, 0.5, 0.5], ["O", "4g", 0.1471, 0.0722, 0], ["O", "4h", 0.1341, 0.0935, 0.5], ["O", "8i", 0.1305, 0.7922, 0.2432]]}}, "values": {"volume_Å3_per_atom": 12.77, "density_g_per_cm3": 7.29, "formation_energy_eV_per_atom": -1.856, "band_gap_eV": 5.33, "least_direct_gap_eV": 5.4, "magnetic_order": "none"}, "measured": ["Measured at 300 K: a = 7.930 Å, b = 8.305 Å and c = 5.898 Å (Liu et al., Inorganic Chemistry, 2015; COD 4342602). The relaxed volume is 1.3% smaller. In the measured cell, the relaxed fractional coordinates put every atom within 0.02 Å of its measured place."], "notes_on_the_results": {"notes": ["Relaxed Bi₂Ga₄O₉: space group Pbam, 30 atoms in the primitive cell, 12.77 Å³ per atom, 7.29 g/cm³", "Neighbours: Bi has 6 O (3 at 2.11 to 2.15, 1 at 2.43 and 2 at 3.01 Å) [4 more O at 3.54 Å]. Ga1 has 6 O (2 at 1.92, 2 at 1.99 and 2 at 2.00 Å) [GaO₆ octahedron, angles 81 to 97°]. Ga2 has 4 O (1 at 1.79, 1 at 1.83 and 2 at 1.85 Å) [GaO₄ tetrahedron, angles 105 to 113°]. O1 has 2 Ga at 1.79 Å (180° apart). O2 has 2 Ga at 1.99 Å and 2 Bi at 2.15 and 2.43 Å. O3 has 3 Ga (1 at 1.83 and 2 at 1.92 Å). O4 has 2 Ga at 1.85 and 2.00 Å and 2 Bi at 2.11 and 3.01 Å. The shortest Ga–Ga distance is 2.83 Å, Bi–Ga 3.29 Å and Bi–Bi 3.96 Å.", "Formation energy: −1.856 eV per atom, from rhombohedral Bi (space group R-3m), α-Ga (space group Cmce) and O₂ molecules.", "Magnetism: no moments.", "r²SCAN had relaxed the crystal to 13.03 Å³ per atom.", "Band gap (r²SCAN0): 5.33 eV, indirect, from a point near k = (0, 0.22, 0) to the zone-boundary point k = (0, 0, 0.5). The least direct gap is 5.40 eV, at the zone-boundary point k = (0, 0, 0.5). Spin–orbit coupling, which is left out, may narrow this gap. In our tests on 266 insulators with bismuth, pooled over methods from PBE and r²SCAN to hybrids and G₀W₀, it took 0.45 eV off the gap in the median, and up to 1.7. On this structure r²SCAN's gap is 3.53 eV, and its least direct gap is 3.57 eV. Here k is in the reciprocal axes of the conventional cell."]}, "run_times": {"this_calculation": ["r²SCAN single point, 3 runs (30 atoms): from 7 s (12 k-points) to 23 s (24 k-points, spin-polarised) on 4 vCPUs, summing to 49 s.", "r²SCAN single point (30 atoms, 120 k-points): 23 s on 16 vCPUs (Intel Xeon).", "r²SCAN relaxation (30 atoms, 24 k-points, 5 steps): 17 s on 4 vCPUs (AMD EPYC 9R45).", "r²SCAN0 relaxation (30 atoms, 12 k-points, 6 steps): 75 s on 16 vCPUs (Intel Xeon).", "r²SCAN single point with band energies, 2 runs (30 atoms, 24 k-points): 15 s (bands at 25 k-points) and 43 s (bands at 56 k-points) on 16 vCPUs.", "r²SCAN single point with band energies (30 atoms, 24 k-points, bands at 7 k-points): 13 s on 4 vCPUs (AMD EPYC).", "r²SCAN0 single point with band energies (30 atoms, 16 k-points, bands at 3 k-points): 27 s on 16 vCPUs (AMD EPYC).", "Together these used 54 vCPU-minutes."]}}